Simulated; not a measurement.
{"formula": "Hf4InC2Se", "space_group": "P-6m2", "property": "relaxed structure and formation energy", "method": {"name": "r²SCAN", "program": "dft", "known_error": "On alloys and other crystals with few anions or none in our tests, it missed measured formation enthalpies by 0.05 eV per atom and volumes by 1.5% on average. Its competing phases and elements may have used any of our builds. Put on one zero, their energies agreed within 0.13 meV per atom in nine of ten, but about one magnetic run in fifty ended in another state."}, "notes": ["A learned potential took the relaxation's first steps, and DFT finished it. No distortion of lower symmetry was looked for, except any that an order of spins or orbitals brings, so the crystal may be unstable against one.", "The values with spin–orbit coupling rest on a further run, with no atom moved. All the others leave it out.", "The hull is built from a list of measured and predicted phases of these elements, in the same method. Most of those were relaxed by a learned potential and then loosely by DFT, which in a few left the potential's cell as it was.", "In our tests the cohesive energies of 22 transition metals missed by 0.4 eV per atom on average, and a compound carries its elements' errors in proportion.", "The states at the Fermi level are averaged over about 0.1 eV.", "A label such as Hf1 counts that element's sites, in the structure's order.", "Our list of phases has no other structure of this formula, so none was compared."], "values": {"formation_energy_eV_per_atom": -1.059, "energy_above_hull_meV_per_atom": 4, "cohesive_energy_eV_per_atom": 6.76, "band_gap_eV": 0.0, "states_at_fermi_level_per_eV_per_atom": 0.16, "unenhanced_sommerfeld_coefficient_mJ_per_K2_per_mol_of_atoms": 0.37, "density_g_per_cm3": 11.56, "volume_Å3_per_atom": 16.73, "magnetic_order": "none", "formation_energy_with_spin_orbit_eV_per_atom": -1.059, "band_gap_with_spin_orbit_eV": 0.0, "states_at_fermi_level_with_spin_orbit_per_eV_per_atom": 0.16, "dimensions_of_bonding": 3, "is_polar": false, "nearest_neighbours_Å": {"Hf–C": 2.29, "Hf–Se": 2.75, "Hf–In": 3.13}, "neighbours": {"Hf1": "3 C at 2.29 Å, 3 Se at 2.75 Å and 9 Hf (3 at 3.09 and 6 at 3.37 Å) [HfC₃Se₃ octahedron, angles 76 to 95°]", "Hf2": "3 C at 2.29 Å, 9 Hf (3 at 3.09 and 6 at 3.37 Å) and 3 In at 3.13 Å", "In": "6 Hf at 3.13 Å and 6 In at 3.37 Å [anticuboctahedron]", "C": "6 Hf at 2.29 Å", "Se": "6 Hf at 2.75 Å"}, "lowest_mixture_of_other_formulas": [{"formula": "Hf2InC", "space_group": "P6_3/mmc", "share_of_atoms": 0.5, "formation_energy_eV_per_atom": -0.819, "structure_is_from": "the Materials Project"}, {"formula": "Hf2CSe", "space_group": "P6_3/mmc", "share_of_atoms": 0.5, "formation_energy_eV_per_atom": -1.307, "structure_is_by_analogy": true}], "energy_above_that_mixture_meV_per_atom": 4}, "structure": {"cell": {"a": 3.373, "c": 13.586}, "sites": [["Hf", "2g", 0, 0, 0.3571], ["Hf", "2h", "1/3", "2/3", 0.1806], ["In", "1a", 0, 0, 0], ["C", "2i", "2/3", "1/3", 0.2689], ["Se", "1d", "1/3", "2/3", 0.5]], "relaxed_in": "r²SCAN", "before_relaxation": {"source": "a calculated one from the Open Quantum Materials Database", "space_group": "P-6m2", "cell": {"a": 3.382, "c": 13.637}, "sites": [["Hf", "2g", 0, 0, 0.3573], ["Hf", "2h", "1/3", "2/3", 0.1808], ["In", "1a", 0, 0, 0], ["C", "2i", "2/3", "1/3", 0.2685], ["Se", "1d", "1/3", "2/3", 0.5]]}}, "notes_on_the_results": {"notes": ["Through its 3 C and 3 Se, Hf1 shares a face with 1 Hf, edges with 9 Hf, and corners with 9 Hf (Hf–C/Se–Hf 139 to 180°). Through its 3 C, Hf2 shares edges with 3 Hf, and corners with 9 Hf (Hf–C–Hf 95 to 180°). That count leaves out In.", "The formation energy is relative to hcp Hf, tetragonal In, graphite and trigonal Se.", "No lower state came from starting with parallel spins."]}, "run_times": {"relaxation_and_ground_state": ["The learned potential PET-MAD, first guess at the structure, which DFT may not use (8 atoms): 13 s on 4 vCPUs (AMD EPYC).", "r²SCAN single point, 5 runs (8 atoms): from 11 s (98 k-points, spin-polarised) to 23 s (900 k-points) on 4 vCPUs (AMD EPYC), summing to 81 s.", "r²SCAN relaxation (8 atoms, 363 k-points, 5 steps): 25 s on 4 vCPUs (AMD EPYC).", "r²SCAN single point with band energies (8 atoms, 432 k-points, bands at 144 k-points): 34 s on 4 vCPUs (AMD EPYC).", "r²SCAN single point with density of states (8 atoms, 243 k-points, 1,944-point k-mesh for the density of states): 24 s on 4 vCPUs (AMD EPYC).", "r²SCAN+SOC single point with density of states (8 atoms, 243 k-points, 1,944-point k-mesh for the density of states): 29 s on 16 vCPUs (AMD EPYC).", "Together these used 20 vCPU-minutes."]}}